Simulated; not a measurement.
{"property": "core-level binding energies and their shifts (XPS)", "surface": "dried amorphous SiO₂, with strained, exposed Si and 1.4 free OH per nm²", "species": "XeF2 (xenon difluoride), adsorbed whole. 1 of its F is bonded to 1 Si of the surface.", "structure_from": "r²SCAN+rVV10 in our DFT code relaxed it, after a search with a learned potential. It's the lowest structure found in which the adsorbate stays whole, but the search also met a lower product of a reaction.", "series": ["Core levels after adsorption of fluorinating gases on dried amorphous SiO₂, with strained, exposed Si and 1.4 free OH per nm², changing the gas", "Core levels after adsorption of XeF2 on amorphous SiO₂, changing how the surface is ended"], "slab": "The slab was cut from a glass that the learned potential PET-MAD-S 1.6 quenched from the melt, and that r²SCAN+rVV10 relaxed to zero stress. Its lower part is held, and the cut bonds there are capped with H or OH. That potential chose which silanols to condense, and annealed the top, and r²SCAN+rVV10 then chose among several forms. Here its cell has 58 O, 29 Si, 8 H, Xe and 2 F in all, on 1.45 nm², which makes 0.69 of the added species per nm². This is one patch of 1.5 nm² of one glass, whose sites differ from each other and from other patches'. It has strained small rings, and hollows about 5 Å deep. Its two silanols are a vicinal pair, with no hydrogen bond. One top Si is strongly flattened, and may be unusually reactive. The clean face is metastable, as a rearranged form of a slab of 95 atoms lies about 2.4 eV lower in r²SCAN+rVV10.", "definition": "A binding energy is the energy that takes one electron out of that atom's core shell, with the other electrons relaxed and the nuclei held, as in the main line of an X-ray photoelectron spectrum (XPS). It counts from the clean face's vacuum level, with the substrate's own lines held where they are on the clean face, as spectra are aligned in practice. A measured spectrum counts from the sample's Fermi level, and so lies several eV lower, so it's the distances between the lines here, the substrate's included, that compare with one. A shift is this line less the other, so that a positive one is a higher binding energy. Its initial-state part is the change in the depth of the shell's Kohn–Sham level without a hole, and its final-state part is the rest, which is negative where the hole is better screened. Satellites, multiplets and vibrations are left out.", "method": "Plane-wave PAW DFT in VASP 6.6.1, in r²SCAN, HSE06 and PBEsol, all on that one structure, with a cutoff of 450 eV, real-space projectors, Gaussian smearing of 0.05 eV, the Γ point, and the Coulomb kernel cut off across the vacuum. The PAW files are O, Si_GW, H, Xe_GW and F. Each energy is the difference of two self-consistent total energies, with and without the hole (ΔSCF). The hole is spherical and has no spin, and the rest of the core is frozen. The runs have no spin. The electron leaves the slab. Our own classical correction turns the thin slab, with a hole in every cell, into a thick solid with one hole. It treats the hole as a charge in a layered dielectric (after Komsa and Pasquarello, Phys. Rev. Lett. 110, 095505, 2013), whose permittivity is the slab's own answer to a field in r²SCAN. With a hole the bands' fillings are held, with few or no empty bands, so VASP's warnings of too few bands and of their order are expected. The energy is minimised until a step gains under 3 meV, or for at most 16 steps (twice, if those still gain over 30), in PBEsol from the ground state's orbitals, and then in each other functional from the last one's. That aims at the state which grows out of the ground state, though where the hole pulls an empty level down, electrons can drift into it. Charges are Bader's, from critic2, and count the hole's own. They're only a rough guide to a shift, since a hole makes its atom's basin swell, and the border between two atoms of one element moves easily. So a species' gain of Bader electrons overstates what the hole draws from the slab, most of all where its atom is bonded to the surface. A bond here is a distance within about 0.4 Å of the sum of two covalent radii.", "scale": "The calculation gives only differences, so each functional is made to match one measured line of each element, which no shift depends on: F 1s at 694.31 eV in HF gas (as given by Beach, 1985); Xe 3d5/2 at 676.7 eV in Xe gas (as given by Schippers et al., 2014); Si 2p3/2 at 107.1 eV in SiH4 gas (our estimate from the 107.3 eV that Ozaki et al., 2016 give for Si 2p, which we take for the doublet's centre); O 1s at 539.9 eV in H2O gas (as given by Ozaki et al., 2016).", "known_errors": "Our lab check was on OH, water and small molecules on oxides, half of them on TiO₂. r²SCAN missed 14 measured shifts between two lines of one element in one sample by 0.30 eV on average, or 11% of their mean size (HSE06 by 0.31 eV and PBEsol by 0.29 eV), and by 1.1 at most, and had the right sign in 14 of the 14 of 0.2 eV or more. It missed 4 distances between lines of unlike elements by 0.34 eV on average, or 0.16% (HSE06 by 0.26 eV and PBEsol by 0.53 eV), and by 0.5 at most. That met our own marks. It had no case like this one, with such a species on this sort of substrate, so these values' errors may be larger. On the molecules by which we chose the PAW files, r²SCAN's shifts differed on average from those of all-electron PySCF, whose whole core relaxes, by 0.03 eV for F (3%; 8 molecules; 0.01 eV in the final-state part alone), 0.04 eV for Xe (1%; 2 molecules; 0.05 eV in the final-state part alone), 0.18 eV for Si (7%; 6 molecules; 0.11 eV in the final-state part alone) and 0.03 eV for O (2%; 8 molecules; 0.05 eV in the final-state part alone). In tests on a few insulators and semiconductors, a line moved by 0.03 eV on average and 0.16 at most with the holes twice as far apart, at the same coverage (21 holes, in PBEsol); by 0.03 eV on average and 0.10 at most with a thicker slab (9 holes, in PBEsol); by 0.01 eV on average and 0.08 at most with a finer k-mesh (15 holes, in PBEsol); by 0.03 eV on average and 0.13 at most with a cutoff of 600 eV and exact projectors (9 holes, in r²SCAN). Between our thin slabs of one compound, the distance of the substrate's own lines from each other varies by up to about 0.4 eV (0.7 in SrTiO₃). No shift of a surface species from a free molecule was checked against measurements, and such a one also has the error of the face's vacuum level. The lines are for this coverage, and include the field of the species in the other cells. In three PBEsol tests outside metals, a quarter of the coverage moved a line by 0.14 to 0.37 eV, or 14 to 27% of the species' change to the vacuum level. A line also depends on its structure: bonds 0.02 Å shorter moved one molecule's Hf 4f by 0.22 eV.", "substrate": {"about": "Its own lines are of a hole on one atom near the clean slab's middle, which is only 5 Å under its outermost atoms, moved by their initial-state shifts to the mean of that element's atoms there.", "binding_energy_eV": {"Si 2p3/2": {"r²SCAN": 108.81, "HSE06": 108.85, "PBEsol": 108.57}, "O 1s": {"r²SCAN": 538.17, "HSE06": 538.16, "PBEsol": 538.18}}, "standard_deviation_of_those_atoms'_levels_in_r²SCAN_eV": {"Si": 0.18, "O": 0.16}, "electronic_permittivity_in_the_slab's_middle_in_r²SCAN": 2.3, "change_of_the_vacuum_level_from_the_clean_face's_in_r²SCAN_eV": -0.69}, "lines": [{"line": "F 1s", "atom": "F1", "which_is": "F in XeF2, bonded to Xe, and to Si of the surface", "atoms_like_it_with_itself": 1, "bond_lengths_ang": {"Xe": [2.2], "surface Si": [1.78]}, "height_over_the_clean_face's_outermost_heavy_atom_ang": 0.0, "rerun": "So r²SCAN and HSE06 were run again from r²SCAN's own ground state, which stops sooner, with less of that transfer, and those are the values here. Where a transfer is real, the first value may be the better one. PBEsol's correction for the images takes the new dipole too. At first r²SCAN gave 692.59 eV.", "doubt": "Its energy was slow to settle, probably as electrons drifted into a level that the hole pulls down. So every functional's value may include some or all of that transfer, and a measured line may be split, or lie higher. ", "binding_energy_eV": {"r²SCAN": 692.83, "HSE06": 692.8, "PBEsol": 692.76}, "shifts": [{"from": "free XeF2's F bonded to Xe", "eV": {"r²SCAN": 1.48, "HSE06": 1.58, "PBEsol": 1.29}, "initial-state_part_in_r²SCAN_eV": 2.37, "final-state_part_in_r²SCAN_eV": -0.89}], "in_r²SCAN": {"bader_charge_without_and_with_the_hole_e": [-0.73, -0.04], "species'_gain_of_bader_electrons_with_the_hole": 0.29, "correction_for_the_hole's_images_already_included_eV": 2.24}}, {"line": "Xe 3d5/2", "atom": "Xe2", "which_is": "Xe in XeF2, bonded to 2 F", "atoms_like_it_with_itself": 1, "bond_lengths_ang": {"F": [1.93, 2.2]}, "height_over_the_clean_face's_outermost_heavy_atom_ang": 0.2, "binding_energy_eV": {"r²SCAN": null, "HSE06": null, "PBEsol": null}}, {"line": "F 1s", "atom": "F3", "which_is": "F in XeF2, bonded to Xe", "atoms_like_it_with_itself": 1, "bond_lengths_ang": {"Xe": [1.93]}, "height_over_the_clean_face's_outermost_heavy_atom_ang": 0.6, "binding_energy_eV": {"r²SCAN": null, "HSE06": null, "PBEsol": null}}, {"line": "Si 2p3/2", "atom": "Si4", "which_is": "surface Si bonded to 4 O, and to F of the species", "atoms_like_it_with_itself": 1, "bond_lengths_ang": {"O": [1.71, 1.71, 1.72, 1.73], "species F": [1.78]}, "height_over_the_clean_face's_outermost_heavy_atom_ang": -1.5, "binding_energy_eV": {"r²SCAN": 109.64, "HSE06": 109.72, "PBEsol": 109.36}, "shifts": [{"from": "the substrate's own line", "eV": {"r²SCAN": 0.83, "HSE06": 0.87, "PBEsol": 0.79}, "initial-state_part_in_r²SCAN_eV": 1.0, "final-state_part_in_r²SCAN_eV": -0.17}], "in_r²SCAN": {"bader_charge_without_and_with_the_hole_e": [3.23, 3.37], "correction_for_the_hole's_images_already_included_eV": 2.14}}], "agreement_of_the_functionals": {"shifts_whose_sign_they_agree_on": 2, "shifts_whose_sign_they_disagree_on": 0, "their_mean_span": "0.19 eV, or 16% of the shifts' mean size"}, "clean_face's_top_atoms'_binding_energies_in_r²SCAN_eV": ["Si bonded to 4 O, 1.1 Å deep: 109.34"], "structure": {"about": "In Å, with z along the outward normal. The atoms with lines are numbered, and the rest of the species and the slab's nearest atoms follow.", "cell_ang": [[12.048, 0.0, 0.0], [-0.184, 12.041, 0.0], [0.0, 0.0, 21.0]], "atoms": ["F1 0.00 0.00 0.00", "Xe2 1.70 1.38 0.20", "F3 3.28 2.42 0.56", "Si4 -0.87 0.00 -1.55", "O 0.19 0.99 -2.47", "O -1.58 1.47 -1.03", "O 0.07 -1.38 -1.99", "O -2.36 -0.84 -1.36", "H 2.63 4.80 0.26", "O -2.18 0.47 -3.89", "O 1.73 4.66 -0.04", "Si -2.93 2.26 -1.31", "Si 0.22 1.73 -3.89", "Si -3.97 -0.46 -1.57", "Si 1.26 -1.86 -2.99", "O -2.01 -2.16 -3.81", "O -4.11 1.10 -1.02", "Si -2.96 -0.92 -4.20"]}, "run_times": ["the ground state of a slab in VASP, in PBEsol and then r²SCAN and then HSE06, with its answer to a field (98 atoms): 1,071 s on 16 vCPUs (AMD EPYC).", "a core hole of a slab in VASP, in PBEsol and then r²SCAN and then HSE06, 4 runs (98 atoms): 485 to 1,131 s each on 16 vCPUs (AMD EPYC, Intel Xeon).", "a core hole of a slab in VASP, in r²SCAN and then HSE06, 2 runs (98 atoms): 1,190 to 1,221 s each on 16 vCPUs (AMD EPYC)."]}